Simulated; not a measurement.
{"formula": "Fe2ScSnO6", "space_group": "P1", "property": "magnetocrystalline anisotropy and orbital moments", "method": {"name": "r²SCAN with spin–orbit coupling, by second variation with a local stand-in for r²SCAN's exchange–correlation kernel in the spins' response", "program": "dft", "known_error": "On insulators with first-row d³ or high-spin d⁵ ions in our tests, it missed the measured anisotropy by up to 0.35 meV per magnetic atom."}, "notes": ["The finest k-mesh has 2,744 points, with 72 empty bands and a smearing of 0.1 eV.", "The remaining notes are on the crystal's structure and ground state.", "In our tests on oxides, the gap in r²SCAN with a U missed measured ones by 0.5 eV on average, and was about as often too wide as too narrow.", "r²SCAN+U can choose the wrong magnetic order, or give one to a crystal that really has none."], "caution": "Some of these results are doubtful; see the notes after them.", "values": {"anisotropy_constant_MJ_per_m3": null}, "structure": {"cell": {"a": 5.236, "b": 5.253, "c": 5.597, "alpha": 117.18, "beta": 90.78, "gamma": 119.86}, "sites": [["Fe", "1a", 0, 0, 0], ["Fe", "1a", 0.4889, 0.9829, 0.4843], ["Sc", "1a", 0.2787, 0.5619, 0.8598], ["Sn", "1a", 0.7847, 0.5761, 0.3728], ["O", "1a", 0.0842, 0.4936, 0.1807], ["O", "1a", 0.1957, 0.0732, 0.6611], ["O", "1a", 0.3928, 0.0835, 0.1739], ["O", "1a", 0.5892, 0.7855, 0.6717], ["O", "1a", 0.675, 0.7722, 0.1816], ["O", "1a", 0.8696, 0.4536, 0.6613]], "relaxed_in": "r²SCAN+U (U = 2.5 eV on Fe)", "starting_structure": "a calculated one from the Alexandria database"}, "ground_state": {"method": "r²SCAN+U", "program": "dft", "energy_above_hull_meV_per_atom": 30, "magnetic_order": "ferrimagnetic"}, "notes_on_the_results": {"notes": ["None of the figures below is given as a value, since r²SCAN loses the gap that the crystal has in its ground state.", "Spin–orbit coupling is added to the collinear state by second variation. In r²SCAN the spin moments within atomic spheres are Fe1 −3.40, Fe2 3.77, O2 0.08, O4 0.06, O5 0.03, O6 0.08 μB. This calculation leaves out the U, so its moments and gap differ from the ground state's. The net spin moment gives μ₀M = 0.07 T.", "The easiest direction comes out as [1 0.26 0.26]. Spins along [0.43 1 −0.04] cost 0.267 meV per magnetic atom more, and along [0.11 0.67 1], the hardest, 0.511. The barrier between the first two is K = 0.76 MJ/m³, to within about 0.04 from the k-points and their smearing.", "Orbital moments within atomic spheres, in second variation, with the spins along [1 0.26 0.26] and then along [0.43 1 −0.04], and positive where parallel to the atom's spin: Fe1 0.053 and 0.039; Fe2 0.033 and 0.034 μB.", "In the calculated order, spins are opposed in all of the Fe1–Fe2 pairs at 3.76 Å and in all at 3.80 Å. An element's sites are numbered as they come in the structure. The real crystal's pattern can be another.", "The remaining notes are on the crystal's structure and ground state.", "The lowest calculated mixture of competing phases rests on the fitted energy of Fe, with which that metal's compounds are usually off by 0.1 eV for each of its atoms, and seldom by over 0.3. Alloys and other metal-rich compounds of Fe are left out in r²SCAN+U, and one of them might lower the mixture."]}, "run_times": {"this_property": ["r²SCAN single point with force-theorem magnetic anisotropy, 3 runs (10 atoms, spin-polarised): from 42 s (100 k-points) to 6.5 min (7×7×7 k-mesh, 14×14×14 k-mesh for the non-self-consistent bands) on 16 vCPUs (AMD EPYC), summing to 9.1 min.", "pymatgen, Ewald sums of magnetic dipoles: 1 s on 4 vCPUs (AMD EPYC).", "Together these used 2.4 vCPU-hours."]}}